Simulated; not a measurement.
{"material": "amorphous SiO₂/largely crystalline HfO₂ with an oxide layer of 75% Mg and 25% La", "family": "dipole layers between amorphous silica and largely crystalline hafnia", "design": {"dopant": "La", "codopant": "Mg", "share": 75}, "added_cations_1e14_per_cm2": {"La": 1.81, "Mg": 5.44}, "method": "Learned potentials made this structure. NEP89 quenched the two films, and PET-MAD relaxed them, and then, with every mass set to 25 u, melted the middle of the stack at 5000 K, held it at 3200 K for 4.5 ps, cooled it to 1400 K in 9 ps and then to 100 K, and relaxed it. r²SCAN at 500 eV (PAW, Γ point, dipole correction) then relaxed it for up to 12 steps, towards 0.12 eV/Å. Atoms tagged 0 stayed where the potentials put them, and those tagged 2 moved as one body. The undoped stacks' and crystalline oxides' values were calculated beforehand in the DFT code, with the same PAW files. A threshold shift is the vacuum step of a blank, which is the same stack with a layer of HfO₂, less this stack's.", "check_against_measurements": "This method missed its check: for six elements, differences between mean shifts were 0.32 V off, where 0.25 was allowed and predicting no change gives 0.44. That supports a large change's direction, and not its size. The other quantities are unchecked.", "limits": "There is no silicon channel, gate metal or fixed charge, and the layer was put at the interface by hand. The potentials have no explicit long-range electrostatics. PET-MAD's energies favour large dipoles more than r²SCAN's do, so it probably exaggerates differences between layers. The slab's free faces can set its gap. The melt's height is fixed by an assumed volume for each oxide, which the added thickness mostly repeats.", "note": "This is one small glass. Its step scatters from glass to glass by 0.6 to 1.2 V, depending on the layer, so only the mean of many is a prediction. A state's shares are as the DFT code divides it among the atoms, and another division would give other shares.", "zero_of_the_shifts": "The blank only adds HfO₂ to HfO₂, which should shift nothing, yet its vacuum step lies 0.26 ± 0.05 V from that of the stack with no layer, for an unknown cause. So the zero of these shifts is unsure by about that much, and those from the blank were mostly more negative than the measured ones.", "threshold_shift_of_all_cells_V": {"mean": -0.414, "standard_error": 0.083, "cells": 127, "mean_from_the_stack_with_no_layer": -0.152}, "r2SCAN": {"vacuum_step_hafnia_less_silica_eV": -0.743, "slab_gap_eV": 4.178, "highest_filled_state_shares": {"O": 0.96, "Si": 0.0, "Hf": 0.04, "Mg": 0.0, "La": 0.0}, "lowest_empty_state_shares": {"O": 0.51, "Si": 0.04, "Hf": 0.37, "Mg": 0.04, "La": 0.05}, "threshold_shift_V": -0.85, "largest_force_left_eV_per_angstrom": 0.112, "dopants": {"La": {"effective_coordination_number": 4.72, "oxygen_bond_angstrom": 2.414, "share_of_its_oxygens_on_Si": 0.27, "share_of_its_oxygens_on_Hf": 0.91}, "Mg": {"effective_coordination_number": 4.12, "oxygen_bond_angstrom": 2.012, "share_of_its_oxygens_on_Si": 0.7, "share_of_its_oxygens_on_Hf": 0.6}}, "Si_O_Si_bridges": 39, "oxygens_on_one_Si": 18, "O_O_bonds": 0}, "structure_from_the_learned_potentials": {"cell_angstrom": [10.5, 10.5, 28.0], "elements": "O O O Si O Si O Si O O O Si Si O Si O Si O O Si O O O Si Si O O O Si Si O Si O Si O Si O Si O Si O O Si O Si O O O O Si O O O O O O O O O O Si O Si O Si O O O O O Si O O O O O Hf O Hf Hf Hf Hf O O O O Hf O O Hf O O Hf O O Hf O O Hf O O O Hf O O O O Hf O Hf Hf O O O Hf O Hf O Hf O Hf O O Hf O O O O O O O O O O Hf Hf O Hf O Hf O O Hf O O O O Mg O La O O Mg O Mg Mg Mg O Mg O La", "tags": "00010110010111000001011011011100011010101001101101001010110000110101000111112111221121212222221222112111212122122211121211122221211211212212211211111111111111111", "positions_angstrom": [[5.747, 2.725, 7.456], [1.735, 3.892, 5.487], [0.318, 4.396, 7.634], [6.124, 3.215, 8.966], [6.294, 5.914, 7.316], [7.057, 2.28, 11.575], [2.282, 4.236, 9.547], [0.259, 4.372, 6.006], [9.318, 0.576, 5.226], [0.886, 4.941, 12.767], [5.131, 6.697, 5.22], [9.723, 8.556, 11.13], [0.846, 4.842, 9.096], [0.986, 2.341, 11.462], [8.843, 1.992, 5.886], [10.344, 5.91, 5.603], [7.461, 5.685, 8.418], [9.013, 8.357, 5.866], [1.593, 8.544, 7.59], [6.83, 7.912, 10.404], [6.5, 4.325, 5.265], [5.67, 8.806, 9.637], [10.115, 7.201, 11.933], [5.953, 2.95, 5.867], [1.5, 8.017, 9.13], [6.484, 7.732, 11.962], [3.918, 0.04, 8.452], [10.195, 4.134, 10.041], [8.376, 8.941, 15.578], [4.246, 8.929, 8.826], [9.634, 3.344, 5.396], [9.035, 6.769, 6.068], [1.346, 0.962, 8.258], [3.545, 4.478, 10.546], [6.324, 3.555, 12.216], [6.416, 5.857, 5.687], [0.439, 8.855, 10.04], [2.049, 9.017, 6.107], [6.594, 2.067, 10.013], [10.226, 0.905, 8.289], [6.992, 6.399, 9.793], [4.352, 7.884, 7.559], [3.193, 3.701, 6.215], [1.014, 6.462, 9.176], [9.996, 5.88, 12.95], [0.735, 9.336, 5.25], [2.987, 8.371, 9.696], [8.743, 2.486, 11.681], [9.304, 1.963, 7.455], [2.892, 9.159, 13.644], [8.743, 6.346, 7.64], [9.842, 10.011, 7.562], [3.594, 5.992, 11.134], [4.4, 3.028, 5.302], [8.322, 8.552, 10.276], [3.531, 5.275, 6.696], [4.869, 4.004, 9.685], [3.321, 3.772, 12.057], [7.236, 1.981, 5.551], [2.794, 10.474, 6.215], [9.833, 9.723, 5.962], [7.792, 6.409, 5.112], [10.085, 2.668, 10.729], [6.903, 0.883, 12.408], [3.943, 6.858, 6.323], [9.891, 1.295, 9.816], [7.516, 4.09, 8.735], [7.92, 7.407, 15.855], [2.828, 7.73, 5.509], [3.059, 2.506, 7.338], [2.815, 0.906, 7.567], [2.196, 7.937, 19.249], [2.665, 4.433, 14.648], [5.889, 2.647, 15.196], [7.34, 4.891, 17.048], [9.375, 5.524, 18.52], [0.466, 5.543, 22.457], [0.415, 1.348, 13.557], [6.888, 0.928, 15.703], [1.761, 2.926, 13.405], [2.216, 8.207, 21.353], [7.464, 5.544, 22.457], [1.984, 5.686, 18.011], [3.537, 1.908, 13.751], [7.466, 6.796, 20.874], [2.382, 7.57, 13.941], [9.215, 8.207, 21.356], [5.965, 3.81, 19.15], [7.463, 4.072, 21.07], [5.712, 2.956, 21.36], [0.464, 9.322, 21.07], [9.213, 4.396, 22.885], [7.466, 0.291, 22.463], [7.463, 1.545, 20.882], [3.894, 2.495, 16.956], [0.465, 0.29, 22.464], [5.719, 9.644, 22.885], [2.215, 4.393, 22.887], [3.067, 5.796, 13.098], [0.043, 7.243, 16.837], [7.467, 9.324, 21.066], [4.978, 5.643, 13.687], [10.398, 3.201, 18.113], [9.946, 9.311, 15.232], [5.71, 1.588, 22.836], [5.818, 6.718, 18.867], [2.213, 6.836, 22.825], [0.394, 7.086, 18.781], [5.714, 6.838, 22.827], [3.963, 5.543, 22.456], [9.231, 5.802, 16.346], [3.961, 4.07, 21.067], [9.213, 9.642, 22.888], [9.216, 1.586, 22.836], [2.493, 4.056, 16.802], [9.413, 8.374, 19.259], [3.734, 6.659, 18.517], [2.212, 1.583, 22.838], [7.239, 5.377, 19.104], [5.712, 4.398, 22.882], [3.564, 1.086, 15.532], [6.905, 1.754, 17.495], [4.297, 5.025, 17.123], [2.212, 2.953, 21.362], [0.464, 6.795, 20.872], [3.965, 6.796, 20.872], [2.217, 9.641, 22.883], [8.544, 5.269, 12.785], [9.217, 6.836, 22.829], [7.341, 9.5, 14.43], [10.13, 6.389, 14.507], [0.464, 1.543, 20.88], [1.763, 3.152, 18.546], [2.355, 9.768, 12.31], [9.213, 2.955, 21.361], [5.74, 3.468, 17.162], [3.962, 1.544, 20.88], [5.717, 8.207, 21.353], [1.674, 2.177, 15.617], [3.967, 0.29, 22.463], [3.969, 9.323, 21.069], [8.951, 2.802, 19.335], [0.104, 0.8, 15.475], [0.465, 4.07, 21.07], [8.748, 1.332, 14.927], [3.923, 7.852, 17.021], [0.05, 4.242, 16.408], [0.93, 0.311, 11.737], [5.139, 10.437, 15.871], [8.457, 0.413, 18.869], [4.506, 9.026, 13.697], [9.725, 9.859, 12.067], [4.934, 3.413, 13.591], [7.922, 9.868, 16.842], [6.184, 9.538, 12.816], [6.686, 5.605, 12.432], [8.867, 0.824, 13.021], [10.149, 1.327, 17.389], [0.791, 7.846, 15.152], [2.26, 9.97, 15.02], [5.389, 7.69, 15.511]]}, "structure_after_r2SCAN": {"cell_angstrom": [10.5, 10.5, 28.0], "elements": "O O O Si O Si O Si O O O Si Si O Si O Si O O Si O O O Si Si O O O Si Si O Si O Si O Si O Si O Si O O Si O Si O O O O Si O O O O O O O O O O Si O Si O Si O O O O O Si O O O O O Hf O Hf Hf Hf Hf O O O O Hf O O Hf O O Hf O O Hf O O Hf O O O Hf O O O O Hf O Hf Hf O O O Hf O Hf O Hf O Hf O O Hf O O O O O O O O O O Hf Hf O Hf O Hf O O Hf O O O O Mg O La O O Mg O Mg Mg Mg O Mg O La", "tags": "00010110010111000001011011011100011010101001101101001010110000110101000111112111221121212222221222112111212122122211121211122221211211212212211211111111111111111", "positions_angstrom": [[5.747, 2.725, 7.456], [1.735, 3.892, 5.487], [0.318, 4.396, 7.634], [6.126, 3.22, 8.955], [6.294, 5.914, 7.316], [7.071, 2.348, 11.54], [2.286, 4.274, 9.49], [0.259, 4.372, 6.006], [9.318, 0.576, 5.226], [0.91, 4.997, 12.652], [5.131, 6.697, 5.22], [9.729, 8.607, 11.056], [0.841, 4.876, 9.084], [1.014, 2.402, 11.374], [8.843, 1.992, 5.886], [10.344, 5.91, 5.603], [7.461, 5.685, 8.418], [9.013, 8.357, 5.866], [1.593, 8.544, 7.59], [6.855, 7.953, 10.358], [6.5, 4.325, 5.265], [5.688, 8.833, 9.596], [10.125, 7.242, 11.826], [5.953, 2.95, 5.867], [1.51, 8.036, 9.126], [6.525, 7.801, 11.917], [3.918, 0.04, 8.452], [10.178, 4.189, 10.019], [8.406, 9.021, 15.441], [4.249, 8.935, 8.817], [9.634, 3.344, 5.396], [9.035, 6.769, 6.068], [1.346, 0.962, 8.258], [3.558, 4.522, 10.471], [6.339, 3.65, 12.115], [6.416, 5.857, 5.687], [0.445, 8.913, 9.98], [2.049, 9.017, 6.107], [6.591, 2.069, 9.994], [10.226, 0.905, 8.289], [7.0, 6.423, 9.779], [4.352, 7.884, 7.559], [3.193, 3.701, 6.215], [1.001, 6.492, 9.164], [10.019, 5.92, 12.835], [0.735, 9.336, 5.25], [2.998, 8.369, 9.688], [8.751, 2.534, 11.637], [9.304, 1.963, 7.455], [2.906, 9.226, 13.528], [8.743, 6.346, 7.64], [9.842, 10.011, 7.562], [3.63, 6.042, 11.026], [4.4, 3.028, 5.302], [8.337, 8.596, 10.187], [3.531, 5.275, 6.696], [4.868, 4.024, 9.619], [3.342, 3.836, 11.975], [7.236, 1.981, 5.551], [2.794, 10.474, 6.215], [9.833, 9.723, 5.962], [7.792, 6.409, 5.112], [10.09, 2.716, 10.688], [6.9, 0.98, 12.403], [3.943, 6.858, 6.323], [9.885, 1.326, 9.801], [7.516, 4.09, 8.735], [7.961, 7.482, 15.692], [2.828, 7.73, 5.509], [3.059, 2.506, 7.338], [2.815, 0.906, 7.567], [2.238, 8.046, 19.072], [2.709, 4.516, 14.524], [5.986, 2.774, 15.049], [7.369, 5.006, 16.878], [9.413, 5.624, 18.366], [0.515, 5.637, 22.277], [0.435, 1.411, 13.45], [6.924, 1.031, 15.563], [1.79, 2.998, 13.315], [2.266, 8.301, 21.172], [7.514, 5.638, 22.277], [2.03, 5.784, 17.856], [3.583, 1.981, 13.651], [7.515, 6.89, 20.693], [2.391, 7.643, 13.806], [9.264, 8.301, 21.175], [6.004, 3.942, 18.985], [7.512, 4.166, 20.889], [5.761, 3.05, 21.179], [0.513, 9.416, 20.889], [9.262, 4.49, 22.704], [7.515, 0.385, 22.283], [7.512, 1.639, 20.701], [3.959, 2.604, 16.787], [0.514, 0.384, 22.283], [5.768, 9.738, 22.704], [2.264, 4.488, 22.706], [3.105, 5.878, 12.987], [0.069, 7.331, 16.681], [7.517, 9.419, 20.886], [5.009, 5.742, 13.584], [10.476, 3.28, 17.98], [9.971, 9.39, 15.084], [5.759, 1.682, 22.655], [5.869, 6.854, 18.676], [2.262, 6.93, 22.644], [0.444, 7.182, 18.614], [5.764, 6.933, 22.646], [4.013, 5.637, 22.275], [9.273, 5.869, 16.202], [4.01, 4.164, 20.886], [9.262, 9.736, 22.707], [9.265, 1.68, 22.655], [2.559, 4.156, 16.664], [9.461, 8.472, 19.089], [3.774, 6.771, 18.354], [2.261, 1.678, 22.657], [7.285, 5.498, 18.938], [5.761, 4.492, 22.701], [3.582, 1.155, 15.421], [6.934, 1.841, 17.355], [4.355, 5.146, 16.959], [2.262, 3.047, 21.182], [0.514, 6.889, 20.691], [4.014, 6.89, 20.691], [2.266, 9.735, 22.702], [8.573, 5.294, 12.678], [9.266, 6.931, 22.649], [7.389, 9.598, 14.293], [10.162, 6.446, 14.376], [0.514, 1.637, 20.7], [1.847, 3.241, 18.408], [2.377, 9.844, 12.194], [9.262, 3.049, 21.18], [5.801, 3.574, 17.004], [4.011, 1.638, 20.699], [5.767, 8.301, 21.172], [1.714, 2.261, 15.483], [4.016, 0.385, 22.282], [4.018, 9.417, 20.888], [8.993, 2.912, 19.16], [0.159, 0.856, 15.372], [0.514, 4.164, 20.889], [8.81, 1.418, 14.852], [3.936, 7.964, 16.856], [0.1, 4.31, 16.268], [0.926, 0.379, 11.692], [5.178, 10.539, 15.706], [8.519, 0.494, 18.72], [4.515, 9.084, 13.585], [9.726, 9.902, 11.999], [4.955, 3.5, 13.497], [7.942, 9.934, 16.707], [6.182, 9.625, 12.73], [6.72, 5.676, 12.353], [8.88, 0.857, 12.969], [10.243, 1.395, 17.282], [0.807, 7.921, 15.0], [2.264, 10.042, 14.89], [5.443, 7.725, 15.394]]}, "run_times": ["melt and quench of 2 cells with the learned potential PET-MAD, 64 runs (161 atoms): 1,964 to 5,217 s each on 4 vCPUs (AMD EPYC, Intel Xeon).", "r²SCAN relaxation, 127 runs (161 atoms): 102 to 968 s each on 16 vCPUs (AMD EPYC, Intel Xeon).", "HSE06 single point, 4 runs (161 atoms): 380 to 702 s each on 16 vCPUs (AMD EPYC, Intel Xeon)."]}